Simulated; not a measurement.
{"formula": "BaMoO4", "space_group": "I4_1/a", "property": "point defect", "of": {"defect": "K on Ba's site"}, "method": {"name": "r²SCAN supercell at one k-point, searched from several starting structures in PBEsol, corrected for its size, and set against HSE06's band edges", "program": "VASP 6.6.1, with our DFT code for the band edges and the permittivity, and pydefect 0.10.1 for the correction", "known_error": "Twenty-four acceptors' levels were 0.26 eV from measured ones on average, and mostly too deep; formation energies were 0.5 eV off for Schottky and Frenkel pairs, nearly all in halides, and a like calculation of neutral oxygen vacancies was 0.8 eV off."}, "notes": ["Charges from +3 to −1 were calculated, in a supercell of 60 atoms whose images lie 10.9 Å apart. There, at one mean-value k-point, away from Γ, VASP relaxed 13 defect structures with PBEsol, and then, with r²SCAN, the best at each charge that the defect held. A relaxation stops, often at its first step in the second functional, once it is predicted to gain under 4 meV more in the first or 8 meV in the second, and that gain is counted. One that runs out of steps may have up to 50 meV left. The size correction (after Kumagai and Oba) uses a static permittivity of 8.0 to 10.2 by axis.", "This K has no valence electron left to give once the defect's charge is −1, so at +1 the further holes are on the host's atoms, some of which may have formed a new bond. Only the nearest neighbours are listed, so longer bonds may be left out.", "The remaining notes are on the crystal's structure and ground state.", "In a wide-gap oxide of Ti, V, Nb, Ta, Mo or W, the gap in r²SCAN is typically 0 to 15% below the measured edge of absorption, by our tests."], "caution": "Some of these results are doubtful; see the notes after them.", "values": {"stable_charges": null, "transition_levels": null, "formation_energy_with_fermi_level_at_valence_band_top_eV": null, "formation_energy_with_fermi_level_in_mid_gap_eV": null}, "structure": {"origin_choice": 2, "cell": {"a": 5.616, "c": 12.758}, "sites": [["Ba", "4a", 0, 0.25, 0.125], ["Mo", "4b", 0, 0.25, 0.625], ["O", "16f", 0.1208, 0.0177, 0.7025]], "relaxed_in": "r²SCAN", "starting_structure": "a measured one from the Crystallography Open Database"}, "ground_state": {"method": "r²SCAN", "program": "our DFT code", "energy_above_hull_meV_per_atom": 0, "magnetic_order": "none"}, "notes_on_the_results": {"notes": ["The band edges are HSE06's, by our DFT code, 5.6 eV apart. Aligned by the mean electrostatic potential, HSE06's valence-band top lies 0.71 eV below r²SCAN's, and its conduction-band bottom 0.38 eV above r²SCAN's, whose gap is 4.49 eV with the supercell's settings. Unless it is said below, a deep level stays put while those edges move, so its depth changes by that edge's shift.", "The defect's levels aren't settled, since at a charge of +3 the whole cell rearranged. Started from the same rearrangement, the perfect supercell gains nothing that matters in PBEsol, so the rearrangement is the defect's own, and reaches too far for this cell.", "The study goes on without counting those runs of the defect, so none of the numbers below is settled. That leaves no calculated state at a charge of +3, though one there may be stable. It may lie far lower, so any formation energy below may be far too high, and any charge beyond those that were calculated is a guess. As the Fermi level rises through the gap, the defect's charge goes from +1 to 0, then −1. (+1/0) isn't settled: it comes out 0.77 eV above the valence-band top and 4.81 eV below the conduction-band bottom, but would move towards the trapped hole's level by as much as that one is too deep. The crossing (+1/−1) doesn't depend on that, and lies 0.95 eV above the valence-band top. (0/−1) lies 1.12 eV above the valence-band top and 4.46 eV below the conduction-band bottom: its hole traps itself on a pair of O that were 3.19 Å apart. That comes from the closed shell's own orbital, counted from the band edge, which avoids the self-interaction that spreads such a carrier. This level moves with that edge, so HSE06's shift is no part of its depth. A missing state could only deepen the acceptor level.", "At a charge of −1, it has 8 O at 2.82 to 2.88 Å, where Ba had 8 O at 2.75 to 2.79 Å. At a charge of +1, it has 8 O at 2.65 to 3.17 Å, where Ba had 8 O at 2.75 to 2.79 Å, and lies 0.3 Å off the site, and one O atom has moved 1.2 Å off its site. At a charge of 0 the defect has the trapped hole. It is shared by two O, which close from 3.19 to 2.35 Å and hold 41% of its orbital each.", "Formation energy, not settled: 0.17 eV with the Fermi level in mid-gap (1.07 eV at the valence-band top and −2.62 eV at the conduction-band bottom), under the conditions of growth that favour the defect most, with chemical potentials, counted from the elements at 0 K, of −3.59 eV for K and −7.23 eV for Ba, in equilibrium with O₂ gas at 1000 K and 1 bar and solid K₂Mo₂O₇ from the Materials Project. Where the energy is below zero, the defect would form until it had moved the Fermi level.", "At a charge of 0 the defect can capture an electron from the conduction-band bottom, which frees 4.46 eV. Its luminescence isn't settled, since its levels aren't, so these numbers are only for information. The atoms then move, by 5.2 amu^½ Å in mass-weighted distance, and give 1.42 eV to phonons, so the emission peaks at 3.05 eV. Of that relaxation, 0.34 eV is the correction for the cell's size, mostly for the ions' polarisation beyond it. The motion and its forces are only those within the cell. By the forces that set off that motion, the phonons' mean energy is 58 meV, and so the Huang–Rhys factor is 24. That makes the band 0.68 eV wide at half its height in the cold, and 0.75 eV at 300 K. The two states' parabolas cross 1.6 eV up, which is the classical barrier to capture without light. Any error in HSE06's gap passes into these energies.", "At a charge of +3 at least one starting structure didn't settle, or rearranged the whole cell, and is left out.", "The remaining notes are on the crystal's structure and ground state.", "Learned potentials relaxed some other structures of this formula and put them higher, and DFT didn't calculate them, so one may still be lower."]}, "run_times": {"this_property": ["Our DFT code, r²SCAN single point (12 atoms, 4×4×4 k-mesh): 4 s on 4 vCPUs (AMD EPYC).", "Our DFT code, HSE06 single point with band energies (12 atoms, 32 k-points, bands at 1 k-point): 16 s on 16 vCPUs (AMD EPYC).", "Our DFT code, r²SCAN single point with band energies (12 atoms, 5×5×5 k-mesh, bands at 4 k-points): 7 s on 4 vCPUs (Intel Xeon).", "Our DFT code, r²SCAN DFPT Γ-point phonons, permittivity and Born charges with their ground state (12 atoms, 4×4×4 k-mesh, 4×4×4 k-mesh for the density and further k-points of its own for the field's response): 12 s on 16 vCPUs (AMD EPYC).", "pydefect, finite-size charge corrections, 19 runs: 2 to 3 s each on 4 vCPUs, summing to 47 s.", "Its runs, timed or not, include those on the perfect crystal, and any on an element, but not those behind its hull of competing phases."]}}